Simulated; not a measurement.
{"reaction": "[ZnCl₂(H₂O)₂] + Cl⁻ ⇌ [ZnCl₃(H₂O)]⁻ + H₂O", "what": "Binding of Cl⁻, to give Zn(II) with 3 × chloride, at a net charge of −1", "ligand": {"name": "chloride", "as_a_neutral_molecule": "HCl", "SMILES_without_its_movable_protons,_and_with_its_donors_numbered": "[Cl-:1]"}, "about": "An equilibrium in water at 25 °C and infinite dilution, of the sort that decides what wet etches, cleans and polishes dissolve and keep in solution. A complex here has one central atom, and is given in its lowest form found, with whatever number of bound waters that has. Ions and ligands are crossed to fill series, so many of these species would really precipitate, polymerise or react further, or form too slowly to be seen, and none of that is considered.", "series": ["Binding of Cl⁻, to give M(II) with 3 × chloride, at a net charge of −1", "Binding of L, with a charge of −1, to give Zn(II) with 3 × L, at a net charge of −1", "Binding of Cl⁻, to give Zn(II) with n × chloride, at a net charge of +2 − n"], "method": {"solvent": "There are two models of the water, both inside a continuum. The fuller one gives each solute 12 explicit outer waters, beyond any that are bound to its centre. The other has no outer waters. The continuum has no hydrogen bonds, and hydrates small or highly charged ions too weakly, so without outer waters a reaction that neutralises charge is often too favourable by many powers of ten.", "structures": "The learned potential OrbMol-v2, with a cheap continuum and corrections from DFT, searched the number of bound waters, the donors, the protons' places, the shape and the conformation. The lowest forms were then relaxed in B3LYP-D4 by PySCF, in C-PCM water with SMD's radii, with def2-SVP on H to F, def2-TZVP on heavier atoms (less the main groups' f functions), and diffuse functions on N, chalcogens and halogens. They were ranked by their free energy in ωB97M-V, the main method, less 8 kJ/mol for each bound water, which is our estimate of its gain from outer waters. The lowest was given outer waters, as were any close second and any likely form with one or two more bound waters, which may last only among outer ones. The lowest of those was then taken, by that method and the potential's vibrations, or by DFT's own where those were in doubt. It's used in every method. The model with no outer waters uses the form from which that cluster was begun, which needn't be its own lowest. Except under its clusters, a species is described below as it is with no outer waters.", "outer_waters": "The learned potential searched about 250 arrangements of the outer waters on that form, and B3LYP-D4 relaxed the whole of the likeliest cluster in which the solute keeps its protons and ligands. Its vibrations are from one-sided differences of DFT's forces, less the potential's estimate of their anharmonic error. A solute X has the chemical potential of X(H₂O)₁₂, less that of (H₂O)₁₂ at a twelfth of the liquid's concentration. One minimum so stands for the liquid's many arrangements. Bound waters may come off as it relaxes, which leaves more than 12 outer ones, and those further ones are subtracted at water's own chemical potential. The solute's conformation isn't searched again among the waters, so it may keep an inner hydrogen bond that they would really open. A free ligand, or an ion with only water's ligands, usually has the mean of two or three independent searches. Any CCSD(T) value with outer waters is ωB97M-V's, plus what CCSD(T) changes in the reaction without them, in which each proton is for this counted as H₃O⁺ less H₂O. There is none if a species has another form among the waters.", "free_energies": "All methods share the terms for nuclear motion: a rigid rotor with B3LYP-D4's unscaled harmonic vibrations, from differences of its forces, with Grimme's free-rotor entropy for modes under about 100 cm⁻¹. Small imaginary wavenumbers, which waters' nearly free turns often give, count as real. The terms include the spin's multiplicity and the symmetry number, which for a complex and its clusters is that of its donors on the nearest ideal polyhedron, halved if it's chiral and its ligand isn't. A linear complex has the whole molecule's, if that is larger. Other forms, conformers and orbital degeneracy aren't counted. Solutes are at 1 mol/L, and water is the pure liquid.", "energies": "Final energies are single points by PySCF, in the def2-TZVPD basis with density fitting, in SMD's continuum of water at 25 °C, with SMD18's radii for Br and I and at least 2 Å for each metal. Elements past Kr have def2's scalar-relativistic core potentials, and there is no other relativity, no spin–orbit coupling and no counterpoise correction. The second continuum is C-PCM, with 1.2 times the van der Waals radii (1.32 Å for H, and at least 2.4 Å for metals) and no surface tensions. The values in a vacuum are on the same structures. There most ions with two or more negative charges don't bind their last electrons, which only the basis holds in. CCSD(T) is a composite estimate of its basis limit in a vacuum, with ωB97M-V's solvation energy added: Hartree–Fock in quadruple zeta, MP2's correlation extrapolated from triple and quadruple zeta (both by PySCF), and Psi4's DLPNO-CCSD(T) less its local MP2 in triple zeta, with its normal cut-offs, but for a tight one on pairs and looser ones on triples. The bases are jun-cc-pV(n+d)Z for H, B to F and Al to Cl, cc-pwCVnZ for the d block, and aug-cc-pwCVnZ less its highest diffuse shell for the heavier p block, with core potentials from Cu on. The d block's outer cores and the heavier p block's d shells are correlated, and other cores are frozen. On 14 small reactions of ours, the local approximation was 0.014 eV (0.6% of their mean size) from canonical CCSD(T) on average, and at most 0.04 eV (3%), and bound every complex a little too weakly.", "water": "With outer waters, a water molecule's chemical potential is the step from (H₂O)₁₂ to (H₂O)₁₃, by the means of about 16 searches of each. Without them, it's that of one molecule in the continuum, at 55.34 mol/L.", "properties": "Charges, spins and Wiberg's bond orders are of ωB97M-V's orbitals in SMD, in intrinsic atomic orbitals that are built on the free atoms' Hartree–Fock orbitals. The frontier levels are that calculation's too, where the lowest empty one is often a diffuse state, and the dipole is about the centre of mass.", "tests": "Of 464 species that were searched again with twice the starts, 13 came out over 14 kJ/mol lower with outer waters, which is 2.5 powers of ten in a constant, and 13 as much higher. The largest fall was 25 kJ/mol. Of 925 searches of outer waters on ions that had several, 1 ended over 25 kJ/mol above their middle one, or the lower of two. Such a stray is left out, but wouldn't be noticed in a complex with a ligand, which nearly always has only one. In 189 reactions with no outer waters, ωB97M-V/def2-QZVPPD was 2.9 kJ/mol from the main method on average (4.2% of their free energies' mean size). In 189 reactions with no outer waters, ωB97M-V by Psi4 was 0.9 kJ/mol from the main method on average (1.3% of their free energies' mean size).", "runs": "The runs below include those on rival forms, whose warnings needn't apply to the forms that are used."}, "results": [{"model": "with 12 outer waters", "equation": "[ZnCl₂(H₂O)₂] + Cl⁻ ⇌ [ZnCl₃(H₂O)]⁻ + H₂O", "known_error": "Against 553 binding constants that were measured, or follow from measured constants, ωB97M-V's values with 12 outer waters were 2.5 powers of ten off on average (50% of their mean size), with a mean error of +1.8. The other methods' average misses were: PBE0-D3(BJ) 3.3, r²SCAN-D4 2.9, CCSD(T) 2.5 (on 131). Between like-charged cases that differ only in the ion or the ligand, the 2741 changes were off by 67% of their measured mean size, and 92% of the 1754 of a power of ten or more had the right sign. Within one oxidation state, the 2708 changes were off by 67% of their measured mean size, and 92% of the 1736 of a power of ten or more had the right sign. The check of ωB97M-V, whose marks were 2 powers of ten, 50% and 85%, was missed. For the 270 with a ligand that we class, like this one, as binding by one donor, the mean error was +0.3, with a standard deviation of 1.9. For the 16 with this case's charges, the mean error was −0.1, with a standard deviation of 2.0. For the 45 with this ion, the mean error was +2.7, with a standard deviation of 2.1. For the 39 with this ligand, the mean error was −1.0, with a standard deviation of 2.0.", "scatter": "Independent searches of one solute's outer waters scatter by about 6 kJ/mol, which here is a standard deviation of about 1.5 in the value.", "log₁₀ K of binding": {"ωB97M-V": -1.7, "PBE0-D3(BJ)": -2.0, "r²SCAN-D4": -2.5, "CCSD(T)": -1.1}, "agreement": "The 4 methods agree in sign, and span 1.4, or 82% of ωB97M-V's value. They share the structures and the model of the water, whose errors aren't in that spread."}, {"model": "with no outer waters", "equation": "[ZnCl₂(H₂O)₂] + Cl⁻ ⇌ [ZnCl₃(H₂O)]⁻ + H₂O", "known_error": "Against 553 binding constants that were measured, or follow from measured constants, ωB97M-V's values with no outer waters were 9.3 powers of ten off on average (185% of their mean size), with a mean error of +9.3. The other methods' average misses were: PBE0-D3(BJ) 10.0, r²SCAN-D4 10.1, LC-ωPBE-D3(BJ) 10.4, CCSD(T) 9.1 (on 188). Between like-charged cases that differ only in the ion or the ligand, the 2741 changes were off by 121% of their measured mean size, and 93% of the 1754 of a power of ten or more had the right sign. Within one oxidation state, the 2708 changes were off by 120% of their measured mean size, and 93% of the 1736 of a power of ten or more had the right sign. The check of ωB97M-V, whose marks were 2 powers of ten, 50% and 85%, was missed. For the 270 with a ligand that we class, like this one, as binding by one donor, the mean error was +6.9, with a standard deviation of 5.1. For the 16 with this case's charges, the mean error was +8.7, with a standard deviation of 4.2. For the 45 with this ion, the mean error was +8.0, with a standard deviation of 5.3. For the 39 with this ligand, the mean error was +8.3, with a standard deviation of 4.2.", "log₁₀ K of binding": {"ωB97M-V": 8.4, "PBE0-D3(BJ)": 8.9, "r²SCAN-D4": 8.8, "LC-ωPBE-D3(BJ)": 8.9, "CCSD(T)": 9.0}, "agreement": "The 5 methods agree in sign, and span 0.6, or 7% of ωB97M-V's value. They share the structures and the model of the water, whose errors aren't in that spread.", "in_another_continuum": {"ωB97M-V in C-PCM": 6.9}}], "free_energy's_parts_kJ_per_mol": {"ωB97M-V energy in a vacuum": -177.4, "ωB97M-V SMD solvation": 131.9, "B3LYP-D4 nuclear motion, with spin and symmetry": -2.4, "total with no outer waters": -47.9, "ωB97M-V change to the model with outer waters": 57.6, "total with 12 outer waters": 9.7}, "species": [{"species": "[ZnCl₂(H₂O)₂]", "spin": "singlet", "coordination_number": 4, "shape": "tetrahedral", "bonds_to_the_centre": [{"donor": "Cl", "B3LYP-D4_lengths_Å": [2.24, 2.24], "ωB97M-V_bond_orders": [0.28, 0.28]}, {"donor": "H₂O", "B3LYP-D4_lengths_Å": [2.079, 2.082], "ωB97M-V_bond_orders": [0.11, 0.11]}], "ωB97M-V_charges_e": {"Zn": 1.47, "Cl, on average": -0.81, "H₂O, on average": 0.07}, "most_positive_proton": {"on": "O", "ωB97M-V_charge_e": 0.441, "B3LYP-D4_bond_length_Å": 0.973}, "ωB97M-V_levels_eV": {"highest filled": -10.239, "lowest empty": 0.691}, "ωB97M-V_dipole_D": 13.58, "ωB97M-V_SMD_solvation_energy_kJ_per_mol": -141.6, "CCSD_T1_diagnostic": 0.0101, "B3LYP-D4_zero_point_energy_kJ_per_mol": 134.1, "symmetry_number": 2, "searched": {"relaxations by the learned potential": 264, "constitutions ranked by DFT": 12, "forms that DFT began to relax": 8}, "other_forms": [{"form": "[ZnCl₂(H₂O)₃]", "spin": "singlet", "shape": "trigonal bipyramidal", "donors": {"Cl": 2, "H₂O": 3}, "free_energy_above_it_with_no_outer_waters_kJ_per_mol": {"ωB97M-V": 2.5, "PBE0-D3(BJ)": 6.1, "r²SCAN-D4": 0.9, "LC-ωPBE-D3(BJ)": 8.9}}, {"form": "[ZnCl₂(H₂O)₄]", "spin": "singlet", "shape": "octahedral", "donors": {"Cl": 2, "H₂O": 4}, "free_energy_above_it_with_no_outer_waters_kJ_per_mol": {"ωB97M-V": 21.3, "PBE0-D3(BJ)": 29.5, "r²SCAN-D4": 18.5, "LC-ωPBE-D3(BJ)": 35.0}}], "forms_compared_with_outer_waters": {"about": "Each is from its own search, and as DFT left it. Their free energies are by ωB97M-V and the learned potential's vibrations, and are unsure by about 10 kJ/mol. ", "forms": [{"form": "[ZnCl₂(H₂O)₂]", "spin": "singlet", "shape": "tetrahedral", "donors": {"Cl": 2, "H₂O": 2}, "free_energy_kJ_per_mol": 0}, {"form": "[ZnCl₂(H₂O)₄]", "spin": "singlet", "shape": "octahedral", "donors": {"Cl": 2, "H₂O": 4}, "free_energy_kJ_per_mol": 9}, {"form": "[ZnCl₂(H₂O)₃]", "spin": "singlet", "shape": "trigonal bipyramidal", "donors": {"Cl": 2, "H₂O": 3}, "free_energy_kJ_per_mol": 18}]}, "its_clusters_with_outer_waters": [{"hydrogen_bonds_given_to_the_outer_waters": 4, "hydrogen_bonds_taken_from_them": 4, "ωB97M-V_charge_on_them_e": 0.18, "B3LYP-D4_bonds_to_the_centre_Å": {"Cl": [2.278, 2.287], "H₂O": [2.021, 2.031]}, "ωB97M-V_chemical_potential_less_that_with_no_outer_waters_kJ_per_mol": -17.5}]}, {"species": "Cl⁻", "spin": "singlet", "ωB97M-V_most_negative_donor's_charge_e": -1.0, "ωB97M-V_levels_eV": {"highest filled": -8.9, "lowest empty": 2.17}, "ωB97M-V_dipole_D": 0.0, "ωB97M-V_SMD_solvation_energy_kJ_per_mol": -269.7, "CCSD_T1_diagnostic": 0.0066, "B3LYP-D4_zero_point_energy_kJ_per_mol": 0.0, "symmetry_number": 1, "its_clusters_with_outer_waters": [{"hydrogen_bonds_given_to_the_outer_waters": 0, "hydrogen_bonds_taken_from_them": 4, "ωB97M-V_charge_on_them_e": -0.25, "ωB97M-V_chemical_potential_less_that_with_no_outer_waters_kJ_per_mol": -32.2}, {"hydrogen_bonds_given_to_the_outer_waters": 0, "hydrogen_bonds_taken_from_them": 4, "ωB97M-V_charge_on_them_e": -0.27, "ωB97M-V_chemical_potential_less_that_with_no_outer_waters_kJ_per_mol": -30.5}, {"hydrogen_bonds_given_to_the_outer_waters": 0, "hydrogen_bonds_taken_from_them": 4, "ωB97M-V_charge_on_them_e": -0.26, "ωB97M-V_chemical_potential_less_that_with_no_outer_waters_kJ_per_mol": -31.9}]}, {"species": "[ZnCl₃(H₂O)]⁻", "spin": "singlet", "coordination_number": 4, "shape": "tetrahedral", "bonds_to_the_centre": [{"donor": "Cl", "B3LYP-D4_lengths_Å": [2.28, 2.28, 2.284], "ωB97M-V_bond_orders": [0.24, 0.24, 0.24]}, {"donor": "H₂O", "B3LYP-D4_lengths_Å": [2.131], "ωB97M-V_bond_orders": [0.09]}], "ωB97M-V_charges_e": {"Zn": 1.43, "Cl, on average": -0.83, "H₂O": 0.06}, "most_positive_proton": {"on": "O", "ωB97M-V_charge_e": 0.435, "B3LYP-D4_bond_length_Å": 0.972}, "ωB97M-V_levels_eV": {"highest filled": -9.898, "lowest empty": 0.844}, "ωB97M-V_dipole_D": 7.91, "ωB97M-V_SMD_solvation_energy_kJ_per_mol": -248.6, "CCSD_T1_diagnostic": 0.0095, "B3LYP-D4_zero_point_energy_kJ_per_mol": 71.8, "symmetry_number": 3, "searched": {"relaxations by the learned potential": 352, "constitutions ranked by DFT": 10, "forms that DFT began to relax": 5}, "other_forms": [{"form": "[ZnCl₃(H₂O)₂]⁻", "spin": "singlet", "shape": "trigonal bipyramidal", "donors": {"Cl": 3, "H₂O": 2}, "free_energy_above_it_with_no_outer_waters_kJ_per_mol": {"ωB97M-V": 17.4, "PBE0-D3(BJ)": 20.6, "r²SCAN-D4": 16.7, "LC-ωPBE-D3(BJ)": 23.7}}, {"form": "[ZnCl₃]⁻", "spin": "singlet", "shape": "trigonal planar", "donors": {"Cl": 3}, "free_energy_above_it_with_no_outer_waters_kJ_per_mol": {"ωB97M-V": 17.7, "PBE0-D3(BJ)": 14.2, "r²SCAN-D4": 20.5, "LC-ωPBE-D3(BJ)": 15.3}}], "B3LYP-D4_harmonic_wavenumbers_cm⁻¹": "84 86 102 110 111 152 266 294 298 298 461 589 1591 3740 3814", "B3LYP-D4_atoms_Å": "Zn 0.000 0.000 0.000; Cl 0.181 -1.422 1.774; Cl -1.581 -0.525 -1.557; Cl 1.980 0.767 -0.841; O -0.877 1.708 0.924; H -1.006 2.450 0.311; H -0.340 2.067 1.650", "forms_compared_with_outer_waters": {"about": "Each is from its own search, and as DFT left it. Their free energies are by ωB97M-V and the learned potential's vibrations, and are unsure by about 10 kJ/mol. ", "forms": [{"form": "[ZnCl₃(H₂O)]⁻", "spin": "singlet", "shape": "tetrahedral", "donors": {"Cl": 3, "H₂O": 1}, "free_energy_kJ_per_mol": 0}, {"form": "[ZnCl₃(H₂O)₂]⁻", "spin": "singlet", "shape": "trigonal bipyramidal", "donors": {"Cl": 3, "H₂O": 2}, "free_energy_kJ_per_mol": 17}]}, "its_clusters_with_outer_waters": [{"hydrogen_bonds_given_to_the_outer_waters": 2, "hydrogen_bonds_taken_from_them": 7, "ωB97M-V_charge_on_them_e": -0.12, "B3LYP-D4_bonds_to_the_centre_Å": {"Cl": [2.298, 2.298, 2.321], "H₂O": [2.036]}, "ωB97M-V_chemical_potential_less_that_with_no_outer_waters_kJ_per_mol": -0.5}], "the_first_cluster's_B3LYP-D4_atoms_Å": "Zn 0.000 0.000 0.000; Cl 1.670 -1.513 0.450; Cl -1.734 -0.802 -1.277; Cl 0.901 1.942 -0.897; O -0.821 0.535 1.784; H -1.592 1.175 1.630; H -0.168 0.998 2.373; O -1.900 -3.964 -0.523; H -1.851 -3.029 -0.809; H -2.825 -4.084 -0.259; O 2.921 5.452 1.523; H 2.069 4.966 1.551; H 3.608 4.761 1.652; O -2.816 2.120 1.244; H -3.665 1.755 1.590; H -2.711 3.030 1.609; O -5.096 0.780 2.008; H -4.725 -0.091 1.712; H -5.204 0.693 2.967; O -0.330 -3.720 1.758; H 0.370 -3.128 1.420; H -0.890 -3.891 0.964; O -3.933 -1.534 1.128; H -3.414 -1.273 0.345; H -3.240 -1.692 1.820; O -1.906 -1.773 2.954; H -1.343 -2.499 2.593; H -1.477 -0.952 2.625; O 0.458 4.031 1.605; H 0.645 3.353 2.294; H 0.473 3.514 0.775; O 3.097 1.373 1.410; H 2.553 1.649 0.642; H 3.190 0.411 1.298; O 1.068 1.848 3.183; H 1.262 1.739 4.126; H 1.896 1.624 2.691; O -2.178 4.673 2.073; H -2.269 4.841 3.023; H -1.213 4.509 1.933; O 4.889 3.442 1.853; H 4.344 2.632 1.725; H 5.189 3.396 2.773"}], "run_times": ["a search by a learned potential (OrbMol-v2, with a cheap continuum), with single points by B3LYP-D4 in C-PCM water in PySCF, 3 runs (3 to 15 atoms): 18 to 113 s each on 8 vCPUs (AMD EPYC).", "relaxation of the likeliest forms by B3LYP-D4 in C-PCM water, in PySCF, 4 runs (10 to 15 atoms): 110 to 269 s each on 8 vCPUs (AMD EPYC).", "a search by a learned potential (OrbMol-v2, with a cheap continuum), with single points and forces by B3LYP-D4 in C-PCM water in PySCF, 2 runs (13 to 15 atoms): 104 to 144 s each on 8 vCPUs (AMD EPYC).", "relaxation of the likeliest forms by B3LYP-D4 in C-PCM water, in PySCF (3 atoms): 17 s on 4 vCPUs (AMD EPYC).", "vibrations by B3LYP-D4 in C-PCM water, in PySCF, 5 runs (3 to 10 atoms): 5 to 187 s each on 4 vCPUs (AMD EPYC).", "def2-TZVPD single points in PySCF, in four functionals in SMD water, and in ωB97M-V also in C-PCM and a vacuum, 10 runs (1 to 15 atoms): 9 to 487 s each on 4 vCPUs (AMD EPYC).", "vibrations by B3LYP-D4 in C-PCM water, in PySCF, 2 runs (12 to 15 atoms): 93 to 244 s each on 16 vCPUs (AMD EPYC).", "a search for forms with more bound waters by a learned potential (OrbMol-v2, with a cheap continuum), with single points by B3LYP-D4 in C-PCM water in PySCF, 2 runs (13 to 15 atoms): 32 s each on 8 vCPUs (AMD EPYC, Intel Xeon).", "a search of outer waters by a learned potential (OrbMol-v2, with a cheap continuum), 9 runs (37 to 51 atoms): 419 to 978 s each on 32 vCPUs (AMD EPYC, Intel Xeon).", "relaxation with outer waters by B3LYP-D4 in C-PCM water, in PySCF, 9 runs (37 to 51 atoms): 310 to 744 s each on 16 vCPUs (AMD EPYC, Intel Xeon).", "def2-TZVPD single points in PySCF, in three functionals in SMD water, 6 runs (43 to 51 atoms): 614 to 926 s each on 16 vCPUs (AMD EPYC).", "vibrations with outer waters by B3LYP-D4 in C-PCM water, in PySCF, 7 runs (37 to 45 atoms): 642 to 1,265 s each on 32 vCPUs (AMD EPYC).", "single point by B3LYP-D4 in C-PCM water, in PySCF (1 atoms): 11 s on 4 vCPUs (AMD EPYC).", "def2-TZVPD single points in PySCF, in three functionals in SMD water, 3 runs (37 atoms): 535 to 639 s each on 8 vCPUs (AMD EPYC, Intel Xeon)."]}